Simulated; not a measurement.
{"formula": "Sr2Pd4Ge3P", "space_group": "P-4m2", "property": "optical response and colour of a metal", "method": {"name": "r²SCAN", "program": "dft", "known_error": "In our tests on 21 metals, its reflectance near 633 nm missed the measured one by 4 percentage points in the median, but by 19 to 28 in copper, TiN and AuAl₂, and in an earlier test by 38 in VN."}, "notes": ["The spectrum is that of independent particles, without local fields or spin–orbit coupling. The free electrons' damping isn't calculated, but taken as 0.1 eV. The transitions between bands are smeared by 0.1 eV, and their lifetimes, which would smooth peaks and dips, are left out.", "A reflectance is a flat surface's at normal incidence, and the colour is that of its mirror reflection in daylight. They and ε are means over polarisations. The film is free-standing and has that mean ε, and the sunlight is AM1.5G. The sphere is far smaller than the wavelength, and a value for a range is a mean over photon energy.", "The lowest plasmon is taken as the first energy at which ε₁ rises through zero with an ε₂ under 2, or under 5 if that zero is sharp. The strongest peak of energy loss can lie far higher. Over 8 eV ε₁ often grazes zero, so the plasmon can be many eV wide, and another zero could have counted. Its energy hasn't been tested against measurement."], "values": {"unscreened_plasma_energy_of_free_electrons_eV": 4.49, "least_unscreened_plasma_energy_over_polarisations_eV": 2.57, "polarisation_of_plasmon_and_onset": "across c", "lowest_plasmon_eV": 12.44, "interband_onset_eV": null, "reflectance_percent": {"450 nm": 38, "550 nm": 61, "633 nm": 68, "650 nm": 69}, "permittivity_at_633_nm": {"ε1": -9.6, "ε2": 11}, "interband_ε2": {"0.5 eV": 56, "0.75 eV": 51, "1 eV": 33, "1.25 eV": 30, "1.5 eV": 21, "2 eV": 10, "3 eV": 5.5, "5 eV": 7.2}, "plasmonic_quality_−ε1/ε2_at_633_nm": 0.87, "colour_CIELAB": {"L*": 82, "a*": -2, "b*": 20, "C*": 20}, "sunlight_absorbed_by_an_opaque_piece_percent": 36, "daylight_through_a_10_nm_film_percent": 42, "width_of_hyperbolic_range_eV": 0.0, "absorption_of_a_small_sphere_in_water_um2_per_um3": {"400 to 700 nm": 34, "700 to 1350 nm": 4.3}, "mean_interband_ε2_from_800_to_2500_nm": 37}, "structure": {"cell": {"a": 4.432, "c": 9.934}, "sites": [["Sr", "2g", 0, 0.5, 0.2587], ["Pd", "1a", 0, 0, 0], ["Pd", "1b", 0.5, 0.5, 0], ["Pd", "2g", 0, 0.5, 0.6186], ["Ge", "1c", 0.5, 0.5, 0.5], ["Ge", "2g", 0, 0.5, 0.8773], ["P", "1d", 0, 0, 0.5]], "relaxed_in": "r²SCAN", "starting_structure": "a calculated one from the Alexandria database"}, "ground_state": {"method": "r²SCAN", "program": "dft", "energy_above_hull_meV_per_atom": 50, "magnetic_order": "none"}, "notes_on_the_results": {"notes": ["The free electrons' plasma energy is 4.49 eV (5.2 across c and 2.6 along c). The plasmon is given for light polarised across c, where the crystal conducts best. That polarisation's ε₁ first rises through zero at 2.78 eV, but with an ε₂ of 4.4 that is too damped to count as a plasmon. With such a loss a zero counts only if its width is under a fifth of its energy, and this one's width is 0.67 eV. The lowest zero that is sharp, or has little loss, is the plasmon at 12.44 eV.", "Up to 8 eV, the mean ε₂ of the transitions between bands has a local peak of 7.3 at 4.9 eV. For light polarised across c, the ε₂ of the transitions between bands is already over 1 at 0.3 eV, the lowest energy that is looked at, so no onset is given. A clear window, in which it stays under 1 just above the plasmon, is looked for only where the plasmon lies under 5 eV.", "At 633 nm, depending on the polarisation, it reflects 69% across c and 64% along c, a contrast of 5 points.", "Between 0.5 and 5 eV, a small sphere of it in water absorbs with its most prominent peak at 2.63 eV, where its cross-section for each volume is 51 μm² per μm³ and ε is −2.0 + 4.4i for the polarisation that absorbs most. The sphere's plasmon needs ε₁ near −3.5 and a small ε₂.", "From 0.35 eV to 1.35 eV, ε₁ is negative for one polarisation and positive for another, and that is the widest of several such stretches. But to count as hyperbolic it has to be larger in size than ε₂ in both, and no such range is 0.05 eV wide. Within that stretch it comes nearest at 0.64 eV, where ε is −53 + 70i across c and 25 + 40i along c."]}, "run_times": {"this_property": ["r²SCAN single point with independent-particle optics (10 atoms, 294 k-points, 147-point k-mesh for the optics, 160 bands, k·p interpolation between the k-points): 57 s on 4 vCPUs (AMD EPYC)."]}}